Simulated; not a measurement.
{"formula": "TlBiS2", "space_group": "R-3m", "property": "point defect", "of": {"defect": "N on S's site"}, "method": {"name": "HSE06 supercell at one k-point, with the atoms held where r²SCAN+rVV10 left them after a search in PBEsol, and corrected for its size", "program": "VASP 6.6.1, with our DFT code for the band gap and the permittivities, and pydefect 0.10.1 for the correction"}, "notes": ["Charges from +3 to −1 were calculated, in a supercell of 48 atoms whose images lie 11.3 Å apart. There, at one mean-value k-point, away from Γ, VASP relaxed 19 defect structures with PBEsol, and then, with r²SCAN+rVV10, the best at each charge that the defect held. A relaxation stops, often at its first step in the second functional, once it is predicted to gain under 4 meV more in the first or 8 meV in the second, and that gain is counted. One that runs out of steps may have up to 50 meV left. The size correction (after Kumagai and Oba) uses a static permittivity of 63 to 101 by axis.", "The remaining notes are on the crystal's structure and ground state.", "The ground state's two gaps alone don't show whether spin–orbit coupling has inverted the bands.", "Without spin–orbit coupling, the gap in r²SCAN+rVV10 of a compound of Pb, Bi or Po can be far wider than the real one, as it is in PbTe and Bi₂Te₃.", "With spin–orbit coupling a gap in r²SCAN+rVV10 is usually too narrow, unless the bands are inverted, so it needn't be nearer the real one than the gap without."], "caution": "Some of these results are doubtful; see the notes after them.", "structure": {"cell": {"a": 4.095, "c": 22.098}, "sites": [["Tl", "3a", 0, 0, 0], ["Bi", "3b", 0, 0, 0.5], ["S", "6c", 0, 0, 0.2376]], "relaxed_in": "r²SCAN+rVV10", "starting_structure": "a measured one from the Crystallography Open Database"}, "values": {"host_band_gap_eV": 0.83, "further_charges_may_be_stable": true}, "ground_state": {"method": "r²SCAN+rVV10", "program": "our DFT code", "energy_above_hull_meV_per_atom": 0, "magnetic_order": "none"}, "notes_on_the_results": {"notes": ["VASP then ran HSE06 on five of the defect's structures and on the perfect cell, with the atoms held. Those are the states that were stable in r²SCAN or might become so, and the hybrid hasn't tested any other charge. The valence-band top is the perfect cell's highest level, moved by r²SCAN's step from its k-point to the true top, and the gap of 0.8 eV is HSE06's by our DFT code. These values leave out spin–orbit coupling, which narrows the ground state's gap by 0.52 eV.", "As the Fermi level rises through the gap, the defect's charge goes from +3 to −1. (+3/−1) lies 0.07 eV above the valence-band top and 0.76 eV below the conduction-band bottom. It takes more than one electron at once (negative U), and there the charge +2 lies 0.09 eV higher, +1 lies 0.15 eV higher and 0 lies 0.07 eV higher by a hydrogen-like estimate.", "Counting from the valence-band top, the study from r²SCAN+rVV10's energies, in the same gap, has (0/−1) shallow, under 0.01 eV from the valence-band top by a hydrogen-like model.", "At a charge of −1, it has 3 Bi at 2.31 Å and 2 Tl at 3.25 to 3.35 Å, where S had 3 Bi at 2.84 Å and 3 Tl at 3.17 Å (of which 1 Tl is now 3.39 Å away), and lies 0.5 Å off the site. At a charge of +3, with two unpaired electrons and 74% of the atoms' spin on one N and one S, it has 1 S at 1.58 Å and 2 Bi at 2.50 Å, where S had 3 Bi at 2.84 Å and 3 Tl at 3.17 Å (of which 3 Tl are now 4.71 to 5.79 Å away and 1 Bi is now 4.18 Å away), and lies 3.0 Å off the site.", "In HSE06 some of the charge is in a band at a charge of 0, so that state is left out.", "At a charge of +3, HSE06 leaves a force of 0.8 eV/Å, net of any in the perfect cell, on an atom, so that state might gain up to some tenths of an eV by relaxing.", "That near the valence-band top, and at so high a charge, (+3/−1) may not lie in the gap at all, given the error of the correction for the cell's size.", "Each charge's spin was chosen at a k-point that splits degenerate levels, and in PBEsol unless another came close there, so a higher one may be the true one. At a charge of +3 it has moved so far that it is really an interstitial beside a vacancy. Only the nearest neighbours are listed, so longer bonds may be left out.", "A charge of 0 came out stable in r²SCAN, and here its energy is only an estimate, so the level that skips it may be false."], "on_the_method": {"known_error": "Only two deep acceptors' levels were checked, which were 0.06 and 0.13 eV deeper than measured."}}, "run_times": {"this_property": ["Our DFT code, r²SCAN single point, 2 runs (4 atoms): 3 s (100 k-points) and 3 s (392 k-points) on 4 vCPUs (AMD EPYC).", "Our DFT code, r²SCAN single point with band energies, 2 runs (4 atoms, 256 k-points): 3 s (bands at 14 k-points) and 5 s (bands at 150 k-points) on 4 vCPUs (AMD EPYC).", "Our DFT code, HSE06 single point with band energies (4 atoms, 196 k-points, bands at 1 k-point): 44 s on 16 vCPUs (Intel Xeon).", "Our DFT code, r²SCAN single point with band energies (4 atoms, 196 k-points, bands at 4 k-points): 7 s on 4 vCPUs (Intel Xeon).", "Our DFT code, r²SCAN DFPT Γ-point phonons, permittivity and Born charges with their ground state (4 atoms, 392 k-points, further k-points of its own for the field's response): 30 s on 16 vCPUs (Intel Xeon).", "Our DFT code, r²SCAN DFPT Γ-point phonons with their ground state (4 atoms, 1,728 k-points): 38 s on 16 vCPUs (Intel Xeon).", "pydefect, finite-size charge corrections, 24 runs: 2 to 6 s each on 4 vCPUs, summing to 65 s.", "Its runs, timed or not, include those on the perfect crystal, and the semilocal search for the defect's structures."]}}